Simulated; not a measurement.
{"formula": "LiAc2RuO6", "space_group": "C2/m", "property": "altermagnetism and spin splitting", "method": {"name": "r²SCAN", "program": "dft", "known_error": "Its classing of a given order agreed with a second analysis for all 137 antiferromagnets in our tests, so it is as sure as the calculated order and structure."}, "notes": ["The values leave out spin–orbit coupling.", "The remaining notes are on the crystal's structure and ground state.", "The magnetic orders were compared without spin–orbit coupling, which is strong on Ru, and can change which is lowest.", "r²SCAN can choose the wrong magnetic order, or give one to a crystal that really has none."], "caution": "The crystal's structure or ground state is in some doubt; see the notes after the results.", "values": {"is_altermagnet": false, "largest_spin_moment_within_a_sphere_μB": 1.55}, "structure": {"cell": {"a": 9.756, "b": 5.602, "c": 5.689, "beta": 125.55}, "sites": [["Li", "2a", 0, 0, 0], ["Ac", "4i", 0.2506, 0, 0.7481], ["Ru", "2d", 0, 0.5, 0.5], ["O", "4i", 0.2582, 0, 0.201], ["O", "8j", 0.0303, 0.2565, 0.2896]], "relaxed_in": "r²SCAN", "starting_structure": "a calculated one from the Alexandria database"}, "ground_state": {"method": "r²SCAN", "program": "dft", "energy_above_hull_meV_per_atom": 0, "magnetic_order": "antiferromagnetic"}, "notes_on_the_results": {"notes": ["In the calculated order, spins are opposed in all of the Ru–Ru pairs at 5.60 Å and in half at 5.63 Å. The real crystal's pattern can be another.", "It isn't an altermagnet, since a translation takes one spin's atoms to the other's, which makes the two spins' bands the same at every k-point. None of the orders that were searched is one.", "The remaining notes are on the crystal's structure and ground state.", "Without a U, the gap in r²SCAN of a compound with moments on an open d shell can be several times too narrow."]}}